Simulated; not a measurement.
{"fragment": "Ru(Me-amd)2(CO)2", "formula": "RuC10H18N4O2", "covered_by": "B*, 18 in the cell, or 10.6 a nm²", "abbreviations": {"Me-amd": "N,N'-dimethylacetamidinate, C4H9N2"}, "face": "Ru(10-15)", "about": "Part of a network of reactions for the thermal atomic layer deposition of Ru on itself. The slab was cut from the crystal at rev-vdW-DF2's lattice (a = 2.711, c = 4.276 Å), and is 7.2 Å thick, with its lowest 50% of atoms held. It has narrow (0001) terraces, between steps of both close-packed sorts. In rev-vdW-DF2's tests of this slab with Cl, CO and an adatom, a finer k-mesh than the energies' moved an energy of adsorption by up to 0.01 eV (0.6%), a wider cell (where the site was the same) by 0.01 eV (0.6%), and more held layers by 0.13 eV (7.0%), where the percentages are of those energies' mean size.", "method": "Plane-wave PAW DFT in our DFT code. rev-vdW-DF2 made the structures and vibrations, from starts that learned potentials proposed, and r²SCAN+rVV10, optB88-vdW and RPBE are single points on those structures. optB88-vdW is close kin to rev-vdW-DF2, so their agreement shows little. RPBE has no dispersion, so it binds large fragments too weakly, to the slab and to each other. A star marks what is adsorbed. Energies are electronic, with no zero-point energy unless they say so. PET-MAD ran with D3 dispersion. The slab is Ru100, with its lowest 50 atoms held, in a cell of 1.69 nm² by 27.5 Å, with a dipole correction. Its k-mesh is 2×2 shifted for structures and 2×2 shifted for energies, which are extrapolated from a Gaussian smearing of 0.2 eV. Each energy had a search for lower electronic states. rev-vdW-DF2's also tested for a magnet, and the other methods have spin only where it found one. In a bond or a structure the slab's atoms are marked (s) and the layer's (l), and z is from the slab's highest atom under the layer alone. Atoms count as bonded within 1.22 times the sum of their covalent radii plus 0.1 Å, and hollows of different stacking aren't told apart. Wavenumbers are with the slab held still, so by the reduced mass the stretch of a bond to one of its atoms is too low, by up to about half where that atom is much the lighter. The layer is held still too, so the stretch of a heavy atom's bond to one of its light atoms can be several times too low. The layer serves as the surface. Its atoms stay near their places in the lowest arrangement found in which all touch the slab, and none of the slab's moves by over about 1.8 Å. Each energy is taken against that layer alone. Whatever the equation names is added to the whole layer. Whether such a layer would form, or last at a process's temperature, isn't tested here.", "the_layer_alone_in_rev-vdW-DF2": {"copies_by_their_bonds": {"B to 5 Ru": 13, "B to 4 Ru": 4, "B to 3 Ru": 1}, "contacts_of_bonding_length_between_copies": {"B–B": 11}, "it_rebuilds_the_face": "It moves atoms of the slab by up to about 1.5 Å."}, "known_errors": ["Against 9 binding energies of H, O and small molecules on Ru, Rh and Ir, derived from measurements, the mean absolute error was 0.33 eV (29% of the mean size) in rev-vdW-DF2, 0.49 (43%) in r²SCAN+rVV10, 0.33 (29%) in optB88-vdW and 0.29 (25%) in RPBE. In rev-vdW-DF2, all of them were too strong. RPBE's error is mostly that of NH₃ and two alkanes, which it binds too weakly or not at all. In rev-vdW-DF2, 7 differences between them of over 0.2 eV (0.61 on average) were 25% off, and 100% had the right sign. So rev-vdW-DF2 missed our pass mark (0.2 eV and 25%, with differences under 50% off and 85% right in sign). Trends between faces are barely tested. No measured case had a halogen, a precursor or a large ligand, or was on Mo or a compound.", "In all 26 whole reactions that were checked against tabulated enthalpies (of metal halides, carbonyls and RuO₄), all four methods put the way from the gaseous precursor to the film too far uphill, by a mean 1.6 to 1.9 eV a molecule (47% to 57% of the mean size). Their spread doesn't show this error, and how it's shared among the steps is unknown.", "That check is of clean faces. Among spectators only two values were checked, water's binding among O on Ru and CO's barrier to burning among O on Rh (with 0.44 of a layer, against the measured 0.5), and the mean absolute error was 0.18 eV (20% of the mean size) in rev-vdW-DF2, 0.33 (37%) in r²SCAN+rVV10, 0.18 (21%) in optB88-vdW and 0.27 (30%) in RPBE. These are too few for a pass.", "A lower arrangement may exist. A fragment that is no step's reactant has seldom had such a start.", "Of 161 random states and tops on covered faces, a search twice as long from another seed found one lower by over 0.1 eV for 29 (18%), by 1.12 eV at most, and only a higher one for 25. It found one for 1 of the 2 that had none.", "In 14 random cases with no spin in the narrower cells, VASP's r²SCAN+rVV10 gave the saddles' heights over their two ends within 0.008 eV of this program's on average (1.0% of their mean size), and 0.04 eV at worst."], "search": "The learned potential PET-MAD relaxed 112 starts, and then 96 changes to the lowest. The starts brought the free molecule down onto the layer, and as that could bond its centre to the surface, 72 more were docked. Another learned potential relaxed the lowest again, with more starts. DFT relaxed 4 of the proposed structures.", "reaction": "Ru(Me-amd)2(CO)2(g) → Ru(Me-amd)2(CO)2*", "its_energy_eV": {"covered": {"rev-vdW-DF2": -3.37, "r²SCAN+rVV10": -3.74, "optB88-vdW": -3.34, "RPBE": -0.77, "range": "2.97 eV, 106% of their mean size (0.40 eV without RPBE)", "signs": "agree"}, "clean": {"rev-vdW-DF2": -5.67, "r²SCAN+rVV10": -6.44, "optB88-vdW": -5.54, "RPBE": -1.88}}, "rise_from_the_clean_face_eV": {"rev-vdW-DF2": 2.3, "r²SCAN+rVV10": 2.7, "optB88-vdW": 2.21, "RPBE": 1.12, "range": "1.58 eV, 76% of their mean size (0.49 eV without RPBE)", "signs": "agree"}, "in_rev-vdW-DF2": {"bonded": "Ru to 1 B and 2 Ru; N to 1 B; C to 1 Ru (×2); O to 1 Ru", "bonded_on_the_clean_face": "Ru to 2 Ru; N to 1 Ru (×3); C to 1 Ru (×3); N to 2 Ru; O to 1 Ru", "bonds_to_the_slab_Å": {"Ru1–B(l)": [2.61], "Ru1–Ru(s)": [2.65, 2.98], "N21–B(l)": [1.56], "C32–Ru(s)": [1.88], "C34–Ru(s)": [1.99], "O35–Ru(s)": [2.34]}, "own_bonds_Å": {"Ru1–N6": 2.09, "C2–N6": 1.44, "N6–C7": 1.33, "C7–C8": 1.5, "Ru1–N12": 2.08, "C7–N12": 1.34, "N12–C13": 1.44, "Ru1–N21": 2.17, "C17–N21": 1.47, "N21–C22": 1.44, "C22–C23": 1.49, "Ru1–N27": 2.18, "C22–N27": 1.29, "N27–C28": 1.45, "C32–O33": 1.17, "Ru1–C34": 1.96, "C34–O35": 1.22}, "bader_charge_e": -0.63, "bader_charges_e": {"Ru1": 1.0, "C2": 0.36, "N6": -1.1, "C7": 1.03, "C8": 0.02, "N12": -1.09, "C13": 0.38, "C17": 0.29, "N21": -1.29, "C22": 0.96, "C23": 0.0, "N27": -1.14, "C28": 0.35, "C32": 0.8, "O33": -1.14, "C34": 0.6, "O35": -1.12}, "work_function_eV": {"the_layer_alone": 5.22, "with_it": 3.75}, "structure_Å": "Ru1 0.00 0.00 2.32; C2 2.33 2.19 2.97; H3 1.95 2.92 2.24; H4 3.16 1.64 2.50; H5 2.73 2.74 3.83; N6 1.29 1.27 3.36; C7 0.45 1.43 4.38; C8 0.59 2.43 5.49; H9 1.65 2.68 5.66; H10 0.16 2.05 6.42; H11 0.06 3.36 5.22; N12 -0.57 0.58 4.23; C13 -1.85 0.70 4.90; H14 -1.74 1.16 5.89; H15 -2.55 1.32 4.31; H16 -2.30 -0.29 5.03; C17 -2.81 -1.54 2.10; H18 -2.98 -1.55 3.18; H19 -3.33 -2.41 1.64; H20 -3.23 -0.63 1.66; N21 -1.37 -1.60 1.80; C22 -0.66 -2.56 2.60; C23 -1.17 -3.95 2.75; H24 -0.37 -4.64 3.07; H25 -1.55 -4.31 1.77; H26 -1.99 -3.99 3.47; N27 0.37 -1.99 3.12; C28 1.34 -2.66 3.96; H29 1.81 -1.91 4.61; H30 0.88 -3.45 4.57; H31 2.14 -3.10 3.34; C32 2.27 -0.76 1.37; O33 3.07 -0.83 2.22; C34 -0.75 1.72 1.75; O35 -1.08 2.84 2.09; Ru(s) -0.98 0.80 0.00; Ru(s) 1.27 -0.86 -0.23; B(l) -0.91 -1.41 0.33; Ru(s) -2.20 3.31 0.10"}, "notes": ["Ru(Me-amd)2(CO)2* is bound differently on the clean face (Ru to 2 Ru; N to 1 Ru (×3); C to 1 Ru (×3); N to 2 Ru; O to 1 Ru), so the two faces' values are of unlike states."], "doubts": ["Some of these results are doubtful; see the notes after them."], "notes_on_the_results": {"doubts": ["Ru(Me-amd)2(CO)2* moves an atom of the slab or the layer by 0.95 Å, so it doesn't simply lie on the face as that was cut.", "Ru(Me-amd)2(CO)2* is 0.28 eV higher in rev-vdW-DF2 in the lowest pose found with no bond past the usual limit.", "In rev-vdW-DF2 1 of 4 starts of Ru(Me-amd)2(CO)2* on the clean face didn't stay as they were. The lowest of those became Ru(Me-amd)(CO)2* + Me-amd*, 0.19 eV below the given state, which may be short-lived."]}, "run_times": ["a search for a fragment's layers with the learned potential PET-MAD (140 atoms): 4,195 s on 16 vCPUs (Intel Xeon).", "anneals by molecular dynamics, and relaxations with a learned potential, and not DFT (118 atoms): 108 s on one shared H100.", "relaxations with a learned potential, and not DFT, 2 runs (118 to 153 atoms): 1 to 55 s each on one shared H100.", "rev-vdW-DF2 relaxation of a slab in our DFT code, 9 runs (118 to 153 atoms): 183 to 2,467 s each on 16 vCPUs (AMD EPYC, Intel Xeon).", "rev-vdW-DF2 single point on a slab in our DFT code, with a search for lower electronic states, 4 runs (118 to 153 atoms): 131 to 1,404 s each on 16 vCPUs (AMD EPYC, Intel Xeon).", "a search for a fragment's poses with the learned potential PET-MAD (153 atoms): 2,731 s on 16 vCPUs (AMD EPYC).", "r²SCAN+rVV10 single point on a slab in our DFT code, with a search for lower electronic states, 2 runs (118 to 153 atoms): 407 to 513 s each on 16 vCPUs (AMD EPYC, Intel Xeon).", "optB88-vdW single point on a slab in our DFT code, with a search for lower electronic states, 2 runs (118 to 153 atoms): 97 to 115 s each on 16 vCPUs (AMD EPYC).", "RPBE single point on a slab in our DFT code, with a search for lower electronic states, 2 runs (118 to 153 atoms): 81 to 88 s each on 16 vCPUs (Intel Xeon).", "rev-vdW-DF2 force constants of an adsorbate by finite differences in our DFT code, 6 runs (153 atoms): 1,434 to 5,244 s each on 16 vCPUs (AMD EPYC, Intel Xeon)."]}